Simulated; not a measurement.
{"formula": "C20H40CuN6O6", "space_group": "P-1", "property": "relaxed structure and formation energy", "method": {"name": "r²SCAN+rVV10", "program": "dft", "known_error": "On molecular and organic crystals with hydrogen in our tests, none with a Hubbard U, it put 14 formation energies 0.1 eV per atom below their measured enthalpies, and made volumes 5% too small, on average. Its competing phases and elements may have used any of our builds. Put on one zero, their energies agreed within 0.13 meV per atom in nine of ten, but about one magnetic run in fifty ended in another state."}, "notes": ["The hull is built from a list of measured and predicted phases of these elements, in the same method. Most of those were relaxed by a learned potential and then loosely by DFT, which in a few left the potential's cell as it was.", "In our tests the cohesive energies of 22 transition metals missed by 0.4 eV per atom on average, and a compound carries its elements' errors in proportion.", "The formation energy leaves out zero-point energy, which matters with so much hydrogen, and in our tests those of compounds rich in N–H bonds lay 0.06 to 0.19 eV per atom below their measured enthalpies.", "The cohesive energy is relative to free atoms, and not to free molecules.", "An organic compound can lie far above the hull and still keep, since its bonds change only over high barriers.", "The groups are judged by their atoms' distances, and leave out bonds to metals.", "A label such as N1 counts that element's sites, in the structure's order.", "The formation energy is relative to N₂ molecules, H₂ molecules, fcc Cu, graphite and O₂ molecules.", "Our list of phases has no other structure of this formula, so none was compared.", "r²SCAN binds monovalent Cu in oxides too weakly against divalent Cu and the metal, by about 0.1 eV for each Cu atom in our test against measurement. So it makes Cu₂O unstable against CuO and Cu, though the real one is stable.", "Without a U, the gap in r²SCAN+rVV10 of a compound with moments on an open d shell can be several times too narrow.", "r²SCAN+rVV10 can choose the wrong magnetic order, or give one to a crystal that really has none."], "caution": "Some of these results are doubtful; see the notes after them.", "values": {"formation_energy_eV_per_atom": -0.217, "energy_above_hull_meV_per_atom": 215, "cohesive_energy_eV_per_atom": 4.29, "band_gap_eV": 1.61, "gap_is_direct": false, "least_direct_gap_eV": 2.05, "density_g_per_cm3": 1.59, "volume_Å3_per_atom": 7.5, "magnetic_order": "ferromagnetic", "kind_of_order_is_decided_in_this_method": false, "net_moment_μB_per_formula_unit": 1.0, "covalent_groups_of_non_metals_per_formula_unit": {"C20H40N4": 1, "NO3": 2}, "dimensions_of_bonding": 0, "is_polar": false, "nearest_neighbours_Å": {"N–H": 1.03, "H–C": 1.09, "N–O": 1.25, "N–Cu": 2.01}, "neighbours": {"N1 and N2": "1 H at 1.03 Å, 2 C at 1.47 to 1.49 Å (C–N–C 114°) and 1 Cu at 2.01 to 2.05 Å", "N3": "3 O (1 at 1.25 and 2 at 1.26 Å)", "H1": "1 N at 1.03 Å, facing 1 O at 2.00 Å (N–H···O 162°)", "H2, H3, H4, H5, H6, H7, H8, H9, H10, H11, H13, H14, H15, H16, H17, H18, H19 and H20": "1 C at 1.09 to 1.10 Å", "H12": "1 N at 1.03 Å, facing 1 O at 1.98 Å (N–H···O 146°)", "Cu": "4 N (2 at 2.01 and 2 at 2.05 Å) and 2 O at 2.45 Å [CuN₄O₂ octahedron, uneven bonds, angles 84 to 96°]", "C1": "3 H at 1.09 Å and 1 C at 1.52 Å", "C2": "2 H at 1.09 and 1.10 Å (107° apart), 1 N at 1.47 Å and 1 C at 1.52 Å (N–C–C 111°)", "C3, C7, C8, C9 and C10": "2 H at 1.09 to 1.10 Å (106 to 107° apart) and 2 C at 1.52 to 1.53 Å (C–C–C 110 to 116°)", "C4, C5 and C6": "1 H at 1.10 Å, 1 N at 1.48 to 1.49 Å and 2 C at 1.52 to 1.53 Å", "O1 and O3": "1 N at 1.25 to 1.26 Å", "O2": "1 N at 1.26 Å and 1 Cu at 2.45 Å (N–O–Cu 130°)"}, "lowest_mixture_of_other_formulas": [{"formula": "NH3·H2O", "space_group": "Pbca", "share_of_atoms": 0.575, "formation_energy_eV_per_atom": -0.675}, {"formula": "C", "share_of_atoms": 0.24}, {"formula": "CH4", "space_group": "I-43m", "share_of_atoms": 0.171, "formation_energy_eV_per_atom": -0.258, "structure_is_from": "the Materials Project"}, {"formula": "Cu", "share_of_atoms": 0.014}], "energy_above_that_mixture_meV_per_atom": 215}, "structure": {"cell": {"a": 8.209, "b": 8.567, "c": 9.06, "alpha": 67.94, "beta": 69.28, "gamma": 75.88}, "sites": [["N", "2i", 0.0579, 0.0234, 0.7578], ["N", "2i", 0.1863, 0.7912, 0.0091], ["N", "2i", 0.3352, 0.1614, 0.0077], ["H", "2i", 0.0419, 0.0318, 0.2393], ["H", "2i", 0.0243, 0.4317, 0.3047], ["H", "2i", 0.0986, 0.4603, 0.0912], ["H", "2i", 0.0807, 0.3991, 0.8312], ["H", "2i", 0.0868, 0.198, 0.5151], ["H", "2i", 0.1104, 0.6914, 0.8688], ["H", "2i", 0.1383, 0.5884, 0.4198], ["H", "2i", 0.1541, 0.257, 0.6492], ["H", "2i", 0.1587, 0.8288, 0.5533], ["H", "2i", 0.2287, 0.7772, 0.2925], ["H", "2i", 0.2746, 1.0063, 0.4448], ["H", "2i", 0.2941, 0.8422, 0.9945], ["H", "2i", 0.3035, 0.5683, 0.1521], ["H", "2i", 0.3294, 0.9819, 0.7084], ["H", "2i", 0.3306, 0.5336, 0.6593], ["H", "2i", 0.3841, 0.5076, 0.9204], ["H", "2i", 0.4445, 0.4831, 0.369], ["H", "2i", 0.4704, 0.7534, 0.3922], ["H", "2i", 0.4545, 0.1695, 0.4925], ["H", "2i", 0.4992, 0.686, 0.8186], ["Cu", "1a", 0, 0, 0], ["C", "2i", 0.0454, 0.5282, 0.182], ["C", "2i", 0.0528, 0.1989, 0.6433], ["C", "2i", 0.1281, 0.7016, 0.3127], ["C", "2i", 0.1728, 0.6417, 0.1625], ["C", "2i", 0.2223, 0.7491, 0.8552], ["C", "2i", 0.2272, 0.9165, 0.7133], ["C", "2i", 0.2673, 0.8868, 0.5475], ["C", "2i", 0.392, 0.6292, 0.8202], ["C", "2i", 0.4318, 0.6006, 0.6538], ["C", "2i", 0.4392, 0.7695, 0.5138], ["O", "2i", 0.2627, 0.1369, 0.1606], ["O", "2i", 0.2519, 0.1517, 0.9188], ["O", "2i", 0.4884, 0.1973, 0.9418]], "relaxed_in": "r²SCAN+rVV10", "before_relaxation": {"source": "a measured one from the Crystallography Open Database", "space_group": "P-1", "cell": {"a": 8.255, "b": 8.807, "c": 9.14, "alpha": 67.88, "beta": 68.78, "gamma": 75.1}, "sites": [["N", "2i", 0.057, 0.0225, 0.7605], ["N", "2i", 0.1852, 0.7945, 0.0073], ["N", "2i", 0.3305, 0.1621, 0.0099], ["H", "2i", 0.027, 0.019, 0.243], ["H", "2i", 0.0422, 0.4427, 0.2804], ["H", "2i", 0.0752, 0.5052, 0.0846], ["H", "2i", 0.0762, 0.3961, 0.8029], ["H", "2i", 0.0787, 0.1891, 0.5312], ["H", "2i", 0.1221, 0.7001, 0.8659], ["H", "2i", 0.1398, 0.6093, 0.4053], ["H", "2i", 0.1413, 0.2475, 0.646], ["H", "2i", 0.1675, 0.8379, 0.5528], ["H", "2i", 0.2189, 0.7758, 0.2851], ["H", "2i", 0.2728, 0.994, 0.4592], ["H", "2i", 0.277, 0.842, 0.984], ["H", "2i", 0.2896, 0.5787, 0.1487], ["H", "2i", 0.3227, 0.9708, 0.7045], ["H", "2i", 0.3386, 0.5494, 0.6593], ["H", "2i", 0.3821, 0.5275, 0.9079], ["H", "2i", 0.4552, 0.4652, 0.3701], ["H", "2i", 0.4581, 0.7509, 0.4087], ["H", "2i", 0.4647, 0.1764, 0.4977], ["H", "2i", 0.4906, 0.6813, 0.8155], ["Cu", "1a", 0, 0, 0], ["C", "2i", 0.0417, 0.5404, 0.1826], ["C", "2i", 0.0512, 0.1927, 0.6448], ["C", "2i", 0.129, 0.7073, 0.3083], ["C", "2i", 0.1715, 0.6477, 0.1603], ["C", "2i", 0.2216, 0.7533, 0.8538], ["C", "2i", 0.2261, 0.9161, 0.7131], ["C", "2i", 0.2647, 0.887, 0.5493], ["C", "2i", 0.3921, 0.6347, 0.8181], ["C", "2i", 0.4308, 0.6064, 0.6531], ["C", "2i", 0.4369, 0.7708, 0.5141], ["O", "2i", 0.2518, 0.1441, 0.1596], ["O", "2i", 0.2574, 0.1375, 0.9223], ["O", "2i", 0.478, 0.207, 0.9452]]}}, "measured": ["Measured at 100 K: a = 8.255 Å, b = 8.807 Å, c = 9.140 Å, α = 67.88°, β = 68.78° and γ = 75.10° (Choi et al., Acta Crystallographica E, 2012; COD 2233714). The relaxed volume is 3.6% smaller. In the measured cell, the relaxed fractional coordinates put every atom but H within 0.12 Å of its measured place, and every H within 0.39 Å. A measured place of H is often rough, above all where it was found with X-rays, which hardly see H and put it too near the atom that it is bonded to."], "notes_on_the_results": {"notes": ["DFT reaches this structure both by itself and after a learned potential has taken the relaxation's first steps. No distortion of lower symmetry was looked for, except any that an order of spins or orbitals brings, so the crystal may be unstable against one.", "The strongest bonds, judged by their lengths, form separate CuC₂₀O₆N₆H₄₀ groups, and the shortest contact between those is H–O at 1.98 Å. Between atoms other than H it is N–O at 2.89 Å.", "The magnetic order is undecided, since the lowest states are too close to rank with confidence. The spins lie 8.2 Å or more apart and hardly couple, so they would be paramagnetic at all but the lowest temperatures.", "The band gap runs from the top of the valence bands at Γ in the majority spin to the bottom of the conduction bands at the zone-boundary point k = (0.5, 0, 0.5) in the other. The least direct gap within one spin lies at the zone-boundary point k = (0, 0, 0.5). Here k is in the reciprocal axes of the conventional cell."]}, "run_times": {"relaxation_and_ground_state": ["The learned potential PET-MAD, first guess at the structure, which DFT may not use (73 atoms): 28 s on 4 vCPUs (Intel Xeon).", "r²SCAN+rVV10 single point, 15 runs: from 7 s (73 atoms, 12 k-points, light settings) to 26 s (73 atoms, 3×3×3 k-mesh, spin-polarised) on 16 vCPUs, summing to 3.8 min.", "r²SCAN+rVV10 relaxation, 4 runs (spin-polarised): from 33 s (73 atoms, 12 k-points, 8 steps) to 2.4 min (73 atoms, 3×3×3 k-mesh, 11 steps) on 16 vCPUs, summing to 4.8 min.", "r²SCAN+rVV10 single point with band energies, 2 runs (73 atoms, 80 k-points, spin-polarised): 50 s (bands at 30 k-points) and 80 s (bands at 54 k-points) on 16 vCPUs (AMD EPYC).", "Together these used 2.9 vCPU-hours."]}}